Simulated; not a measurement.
{"conductor": "NbAs (TaAs type)", "space_group": "I4_1md (109)", "shape": "a free-standing (100) film", "atoms_in_the_bare_cut's_repeat": "Nb8As8", "cover_on_the_upper_face": "N", "nominal_thickness_nm_at_r²SCAN's_lattice": 0.69, "series": ["The (100) films of NbAs (TaAs type), with N on the upper face", "Covers on the 0.69 nm (100) film of NbAs (TaAs type)"], "about": "The ballistic conductance counts the channels that are open along the current, with the atoms at rest. It's the most that this perfect periodic structure could pass, with ideal contacts, and isn't a resistivity: a real line conducts far less once it's longer than a mean free path, and roughness can scatter its surface's states most.", "method": "Plane-wave PAW DFT in VASP, in r²SCAN, PBEsol, RPBE and PBEsol+SOC, at 450 eV, with the datasets N, As and Nb_pv, about 13 Å of vacuum and no dipole correction. The structure is r²SCAN's, and in PBEsol and RPBE it's scaled evenly to that method's own bulk volume, without being relaxed again. PBEsol+SOC adds spin–orbit coupling to PBEsol's converged potential from a run with no spin, without further self-consistency. The self-consistent run, which gives the work function, has a Gaussian smearing of 0.06 eV, and k-points that span 60 Å or more. In its fixed potential we took the bands and their slopes at 85 k-points in r²SCAN. Our own script then continued each level linearly across its cell of that mesh, found the chemical potential at 300 K, and averaged the number of open channels over the electrons' energies. The bulk's values are calculated likewise, along the same direction, with our tests' finer mesh and shorter step, which may still leave them a few per cent too high. The nominal thickness is that of a layer that holds the conductor's atoms at the bulk's mean volume for an atom. The adsorption energy is over the bare film and half of a molecule of N2, at 0 K and with no zero-point energy, so a negative one binds. 1 fΩ m² is 10⁻¹⁵ Ω m², and one quantum is 77.5 µS.", "structure_found_by": "It's a flat cut through the crystal. It keeps r²SCAN's bulk lattice along its plane, in the shortest repeat. PBEsol relaxed all its atoms, both as cut and from a shaken start with no symmetry. The shaken one ended no lower, to within 6 meV, so r²SCAN then relaxed the other. Longer repeats and other packings weren't searched, so it needn't be the lowest form, and a real film might reconstruct or break up. One N atom in each repeat was then set on the upper face at 6 places in turn, and the whole film was shaken and relaxed in PBEsol. Those ended up to 3.52 eV apart, and r²SCAN relaxed the lowest, in any symmetry that it nearly had and that cost it no energy. Other coverages, other orders and starts beneath the face weren't tried. The cover has one atom in each repeat of the bare film, or 2.4 per nm². It's perfectly ordered, so it changes the bands but scatters nothing. Its atoms lie 3.5 Å apart, in rows that are 11.8 Å apart and run at 0° to [010] and 90° to [001]. r²SCAN's relaxation has 0.1 eV of smearing, and k-points that span 40 Å or more. With those it also tried a start with parallel moments and one with mixed signs. The cell is 0.009 eV lower with moments, so it was relaxed again with them, and the other methods start from those. Each method's final run also started from larger moments, whose state is taken, with no further relaxation, if it's over 3 meV lower. r²SCAN was also searched again with its final run's settings, from parallel and mixed moments, and the lowest settled state is taken if it's over 3 meV lower, in that method alone and with no further relaxation. Another magnetic order may be lower still. The bare film, with which it's compared, is magnetic in r²SCAN.", "tests": "Our sums gave free electrons' exact conductance within 1% in one, two and three dimensions, but they can miscount at a node or a small gap, usually upwards, unless the mesh there is very fine. Several metals' bulk conductances are within about 1% of those that a second code, our DFT code, gave by another method, and CoSi's and CuAl2's within 3%. A finer mesh moved most tested bulks' by at most about 1%. In seven films, of Cu, Ru, Mo, NiAl, MoP, CoSi and NbAs, a cutoff of 600 eV, 5 Å more vacuum, denser k-points or a finer mesh for the bands moved r²SCAN's conductance by at most 1.1%, its excess energy by 0.4% and its work function by 0.03 eV (0.7%). ", "lab_check": "The conductance hasn't been checked against measurements. The work functions missed our check, on 24 clean faces of ten elements, in films of 1.5 nm or more, against Derry, Kern and Worth's recommended values (as arXiv:1902.07811 quotes them). On average r²SCAN's were 0.28 eV (5.9%) off, PBEsol's 0.20 eV (4.2%) and RPBE's 0.41 eV (8.7%), mostly too low, where our mark was 5%. Their changes between faces were 38 to 43% off, against a mark of 35%, though about 89% had the right sign.", "doubts": ["Some of these results are doubtful; see the notes after them."], "results": {"r²SCAN": {"ballistic_conductance_along": {"[010]": {"in_quanta_of_2e2_over_h_per_nm_of_width": 1.88, "per_area_of_the_cross_section_per_fOhm_m2": 0.21, "the_bulk's_per_fOhm_m2": 0.0468, "over_the_bulk's": 4.49, "over_the_bare_film's": 0.504, "quanta_with_the_chemical_potential_shifted_by_eV": {"-0.2": 2.53, "-0.1": 2.23, "+0.1": 1.69, "+0.2": 1.69}, "percent_in_the_up_spin": 28}, "[001]": {"in_quanta_of_2e2_over_h_per_nm_of_width": 0.708, "per_area_of_the_cross_section_per_fOhm_m2": 0.0791, "the_bulk's_per_fOhm_m2": 0.021, "over_the_bulk's": 3.76, "over_the_bare_film's": 0.397, "quanta_with_the_chemical_potential_shifted_by_eV": {"-0.2": 1.11, "-0.1": 0.925, "+0.1": 0.715, "+0.2": 1.13}, "percent_in_the_up_spin": 49}}, "density_of_states_at_the_chemical_potential_per_eV_and_atom_of_the_conductor": 0.549, "the_bulk's_density_of_states": 0.0445, "mean_of_the_two_faces'_work_functions_eV": 4.8, "adsorption_energy_eV_per_atom": -2.88, "moments_in_the_atoms'_spheres_muB": {"least": -0.02, "most": 0.23, "sum": 0.39}}, "PBEsol": {"lengths_scaled_by": 0.9915, "ballistic_conductance_along": {"[010]": {"in_quanta_of_2e2_over_h_per_nm_of_width": 2.66, "per_area_of_the_cross_section_per_fOhm_m2": 0.3, "the_bulk's_per_fOhm_m2": 0.0501, "over_the_bulk's": 5.99, "over_the_bare_film's": 0.603, "quanta_with_the_chemical_potential_shifted_by_eV": {"-0.2": 2.97, "-0.1": 3.14, "+0.1": 1.81, "+0.2": 1.75}, "percent_in_the_up_spin": 43}, "[001]": {"in_quanta_of_2e2_over_h_per_nm_of_width": 0.853, "per_area_of_the_cross_section_per_fOhm_m2": 0.0961, "the_bulk's_per_fOhm_m2": 0.0226, "over_the_bulk's": 4.26, "over_the_bare_film's": 0.381, "quanta_with_the_chemical_potential_shifted_by_eV": {"-0.2": 1.16, "-0.1": 0.924, "+0.1": 0.858, "+0.2": 1.41}, "percent_in_the_up_spin": 58}}, "density_of_states_at_the_chemical_potential_per_eV_and_atom_of_the_conductor": 0.754, "the_bulk's_density_of_states": 0.0483, "mean_of_the_two_faces'_work_functions_eV": 4.78, "adsorption_energy_eV_per_atom": -2.87, "moments_in_the_atoms'_spheres_muB": {"least": 0.0, "most": 0.06, "sum": 0.16}}, "RPBE": {"lengths_scaled_by": 1.0074, "ballistic_conductance_along": {"[010]": {"in_quanta_of_2e2_over_h_per_nm_of_width": 2.24, "per_area_of_the_cross_section_per_fOhm_m2": 0.248, "the_bulk's_per_fOhm_m2": 0.0495, "over_the_bulk's": 5.01, "over_the_bare_film's": 0.529, "quanta_with_the_chemical_potential_shifted_by_eV": {"-0.2": 2.83, "-0.1": 2.91, "+0.1": 1.67, "+0.2": 1.59}, "percent_in_the_up_spin": 38}, "[001]": {"in_quanta_of_2e2_over_h_per_nm_of_width": 0.81, "per_area_of_the_cross_section_per_fOhm_m2": 0.0898, "the_bulk's_per_fOhm_m2": 0.0224, "over_the_bulk's": 4.0, "over_the_bare_film's": 0.377, "quanta_with_the_chemical_potential_shifted_by_eV": {"-0.2": 1.25, "-0.1": 0.974, "+0.1": 0.796, "+0.2": 1.27}, "percent_in_the_up_spin": 56}}, "density_of_states_at_the_chemical_potential_per_eV_and_atom_of_the_conductor": 0.71, "the_bulk's_density_of_states": 0.0529, "mean_of_the_two_faces'_work_functions_eV": 4.59, "adsorption_energy_eV_per_atom": -2.4, "moments_in_the_atoms'_spheres_muB": {"least": 0.0, "most": 0.09, "sum": 0.23}}, "PBEsol+SOC": {"lengths_scaled_by": 0.9915, "ballistic_conductance_along": {"[010]": {"in_quanta_of_2e2_over_h_per_nm_of_width": 2.75, "per_area_of_the_cross_section_per_fOhm_m2": 0.31, "the_bulk's_per_fOhm_m2": 0.0419, "over_the_bulk's": 7.39, "over_the_bare_film's": 0.672, "quanta_with_the_chemical_potential_shifted_by_eV": {"-0.2": 2.95, "-0.1": 3.11, "+0.1": 1.53, "+0.2": 1.72}}, "[001]": {"in_quanta_of_2e2_over_h_per_nm_of_width": 0.903, "per_area_of_the_cross_section_per_fOhm_m2": 0.102, "the_bulk's_per_fOhm_m2": 0.0199, "over_the_bulk's": 5.11, "over_the_bare_film's": 0.445, "quanta_with_the_chemical_potential_shifted_by_eV": {"-0.2": 1.13, "-0.1": 0.877, "+0.1": 0.88, "+0.2": 1.39}}}, "density_of_states_at_the_chemical_potential_per_eV_and_atom_of_the_conductor": 0.847, "the_bulk's_density_of_states": 0.0473}}, "agreement_on_the_conductance_per_area": {"[010]": {"range_across_methods_as_percent_of_their_mean": 37, "it_is": "above the bulk's in every method"}, "[001]": {"range_across_methods_as_percent_of_their_mean": 25, "it_is": "above the bulk's in every method"}}, "inside_the_film": {"about": "In r²SCAN. The shares of the conductance along [010] weigh each state by its projections on the atoms' spheres, which favour d orbitals.", "layers": 4, "spacings_of_the_top_layers_in_the_bulk_and_here_A": [[1.735, 1.706], [1.735, 1.811], [1.735, 1.634]], "the_cover": {"atoms_per_nm2": 2.4, "height_over_the_conductor's_highest_atom_A": 0.6, "bonds_within_1.25_times_its_shortest_A": {"Nb": [2.02, 2.02, 2.08]}, "percent_of_the_conductance": 1.0}, "percent_of_the_conductance_by_layer_from_the_top": [["Nb2As2", 26.5], ["Nb2As2", 17.0], ["Nb2As2", 21.4], ["Nb2As2", 34.2]]}, "structure_in_r²SCAN": {"repeat_A": [[3.4692, 0.0, 0.0], [0.0, 11.7848, 0.0]], "currents'_directions": {"[010]": [1.0, 0.0, 0.0], "[001]": [0.0, -1.0, 0.0]}, "atoms_A": [["As", -0.002, 9.988, 7.319], ["As", 1.733, 1.265, 7.453], ["Nb", -0.002, 3.193, 7.721], ["Nb", 1.733, 5.509, 7.685], ["As", 1.733, 3.893, 9.55], ["As", -0.002, 6.812, 9.152], ["Nb", 1.733, 8.888, 8.939], ["Nb", -0.002, 0.075, 9.073], ["As", -0.002, 9.752, 10.686], ["As", 1.733, 0.935, 10.964], ["Nb", -0.002, 2.956, 11.221], ["Nb", 1.733, 5.995, 11.089], ["As", 1.733, 4.103, 12.856], ["As", -0.002, 7.005, 12.867], ["Nb", 1.733, 8.907, 12.402], ["Nb", -0.002, -0.424, 12.659], ["N", 1.733, 10.7, 13.465]], "their_moments_muB": [0.0, 0.04, 0.01, 0.22, 0.0, 0.01, 0.05, -0.02, 0.0, 0.0, 0.0, 0.0, 0.0, 0.0, 0.01, 0.0, 0.0]}, "notes_on_the_results": {"doubts": ["It has moments in r²SCAN, unlike the bulk in these runs. r²SCAN tends to overestimate a metal's moments, so they may be too large or spurious.", "The methods differ by over half on the largest moment, which is part of their spread.", "PBEsol's state has some spin, which PBEsol+SOC leaves out, so their difference needn't have the size, or even the sign, of spin–orbit coupling's own effect.", "Of the bare film. Only r²SCAN's values are of a state with spin, as the other methods' final runs have none, which is part of their spread.", "Of the bare film. ", "Of the bare film. In r²SCAN two starts ended in different states of the spins. "]}, "run_times": ["r²SCAN relaxation of a bulk crystal, in VASP, 2 runs (4 atoms): 49 to 277 s each on 16 vCPUs (AMD EPYC).", "r²SCAN bands of a bulk crystal, in VASP (4 atoms): 8,225 s on 32 vCPUs (AMD EPYC).", "PBEsol relaxation of a bulk crystal, in VASP, 2 runs (4 atoms): 22 to 97 s each on 16 vCPUs (AMD EPYC, Intel Xeon).", "PBEsol bands of a bulk crystal, in VASP (4 atoms): 2,937 s on 32 vCPUs (AMD EPYC).", "RPBE relaxation of a bulk crystal, in VASP, 2 runs (4 atoms): 27 to 112 s each on 16 vCPUs (AMD EPYC, Intel Xeon).", "RPBE bands of a bulk crystal, in VASP (4 atoms): 5,113 s on 32 vCPUs (AMD EPYC).", "PBEsol bands with spin–orbit coupling of a bulk crystal, in VASP (4 atoms): 16,429 s on 32 vCPUs (AMD EPYC).", "PBEsol relaxation of a film, in VASP, 9 runs (16 to 17 atoms): 98 to 1,298 s each on 32 vCPUs (AMD EPYC, Intel Xeon).", "r²SCAN relaxation of a film, in VASP, 4 runs (16 to 17 atoms): 475 to 1,412 s each on 32 vCPUs (AMD EPYC, Intel Xeon).", "r²SCAN single point of a film, in VASP, 10 runs (16 to 17 atoms): 289 to 2,748 s each on 32 vCPUs (AMD EPYC, Intel Xeon).", "r²SCAN bands of a film, in VASP, 3 runs (16 to 17 atoms): 1,419 to 4,481 s each on 32 vCPUs (AMD EPYC, Intel Xeon).", "r²SCAN single point of a bulk crystal, in VASP (4 atoms): 173 s on 16 vCPUs (Intel Xeon).", "PBEsol bands of a film, in VASP, 2 runs (16 to 17 atoms): 578 to 2,102 s each on 32 vCPUs (AMD EPYC, Intel Xeon).", "PBEsol single point of a bulk crystal, in VASP (4 atoms): 72 s on 16 vCPUs (AMD EPYC).", "RPBE bands of a film, in VASP, 2 runs (16 to 17 atoms): 942 to 1,523 s each on 32 vCPUs (AMD EPYC, Intel Xeon).", "RPBE single point of a bulk crystal, in VASP (4 atoms): 56 s on 16 vCPUs (Intel Xeon).", "PBEsol bands with spin–orbit coupling of a film, in VASP, 2 runs (16 to 17 atoms): 2,795 to 4,945 s each on 32 vCPUs (Intel Xeon).", "PBEsol relaxation of a film, in VASP, which ended unfinished, 6 runs (17 atoms): 2,392 to 3,350 s each on 32 vCPUs (AMD EPYC, Intel Xeon).", "r²SCAN relaxation of a molecule, in VASP, 2 runs (2 atoms): 21 to 35 s each on 16 vCPUs (AMD EPYC).", "r²SCAN single point of a molecule, in VASP (2 atoms): 20 s on 16 vCPUs (AMD EPYC).", "PBEsol single point of a film, in VASP, 2 runs (16 to 17 atoms): 174 to 534 s each on 32 vCPUs (AMD EPYC, Intel Xeon).", "PBEsol relaxation of a molecule, in VASP, 2 runs (2 atoms): 8 to 25 s each on 16 vCPUs (AMD EPYC, Intel Xeon).", "PBEsol single point of a molecule, in VASP (2 atoms): 11 s on 16 vCPUs (AMD EPYC).", "RPBE single point of a film, in VASP, 2 runs (16 to 17 atoms): 264 to 356 s each on 32 vCPUs (Intel Xeon).", "RPBE relaxation of a molecule, in VASP, 2 runs (2 atoms): 7 to 18 s each on 16 vCPUs (AMD EPYC, Intel Xeon).", "RPBE single point of a molecule, in VASP (2 atoms): 19 s on 16 vCPUs (AMD EPYC)."]}